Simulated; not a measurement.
{"formula": "Sr2FeO4", "space_group": "I4/mmm", "property": "magnetic ground state among collinear orders", "method": {"name": "r²SCAN", "program": "dft", "known_error": "On oxides and halides that come out as metals without a U in our tests, it told rightly whether a magnet has a net moment or is an antiferromagnet in 25 of 44, and gave moments to 32 of 38 that have no magnetic order. Its competing phases and elements may have used one too. Put on one zero, their energies agreed within 0.13 meV per atom in nine of ten, but about one magnetic run in fifty ended in another state."}, "notes": ["The moments are spins alone, and a site's is that within a sphere whose radius is about 0.4 of its atom's shortest bond.", "A label such as O1 counts that element's sites, in the structure's order.", "The polarisation is averaged over about 0.1 eV.", "Moments that are too large can reverse the polarisation's sign, as they do in iron.", "In our tests r²SCAN made most magnetic metals' net moments too large, a few by over half. A weak moment can be several times too large, and even a large one may not be real.", "Without a U, r²SCAN can turn an insulating oxide or halide with moments into a metal."], "caution": "Some of these results are doubtful; see the notes after them.", "structure": {"cell": {"a": 3.842, "c": 12.369}, "sites": [["Sr", "4e", 0, 0, 0.3577], ["Fe", "2a", 0, 0, 0], ["O", "4c", 0, 0.5, 0], ["O", "4e", 0, 0, 0.1556]], "relaxed_in": "r²SCAN", "starting_structure": "a calculated one from the Materials Project"}, "values": {"magnetic_order": "ferromagnetic", "kind_of_order_is_decided_in_this_method": false, "net_moment_μB_per_formula_unit": 3.83, "magnetisation_T": 0.49, "site_moments_μB": {"Fe": 3.14, "O1": 0.13, "O2": 0.06}, "spin_polarisation_at_fermi_level_percent": 35, "list_of_orders": [{"order": "spins opposed in none of the Fe–Fe pairs at 3.84 Å and all at 6.75 Å", "energy_meV_per_magnetic_atom": -0.8}, {"order": "spins opposed in none of the Fe–Fe pairs at 3.84 Å and half at 6.75 Å", "energy_meV_per_magnetic_atom": -0.3}, {"order": "parallel spins", "energy_meV_per_magnetic_atom": 0}, {"order": "spins opposed in 1/4 of the Fe–Fe pairs at 3.84 Å and 3/4 at 6.75 Å", "energy_meV_per_magnetic_atom": 25}, {"order": "spins opposed in all of the Fe–Fe pairs at 3.84 Å and half at 6.75 Å", "energy_meV_per_magnetic_atom": 204}]}, "measured": ["The measured magnetic order is antiferromagnetic, an elliptical cycloid with k = (0.137, 0.137, 0), at 1.8 K, by neutron diffraction, on a powder (Adler et al., Physical Review B, 2022).", "The measured ordered moment of its Fe atoms is 3.5 μB, the largest in a cycloid that falls to 1.9 μB, at 1.8 K, by neutron diffraction, on a powder (Adler et al., Physical Review B, 2022).", "A real order can be non-collinear, or repeat over a longer distance than any of the few arrangements that are calculated.", "An ordered moment that is measured by neutrons includes the orbital part, and in an antiferromagnet is lowered by zero-point fluctuations of the spins, while a calculated one is the spin within a sphere.", "Measured: ordered moment 2.65 μB (for Fe, 1.8 K, neutron powder diffraction)."], "ground_state": {"method": "r²SCAN", "program": "dft", "energy_above_hull_meV_per_atom": 0}, "notes_on_the_results": {"notes": ["By their coarse meshes of k-points, the list's energies can be several meV off.", "The magnetic order is undecided, since the lowest states are too close to rank with confidence. One of them has opposed spins and no net moment, and the values are for another. The pairs that O bridges at over 140° are Fe–O–Fe at 3.84 Å (180°).", "This is the lowest state found from seven collinear starts. The list's distances and energies, per Fe, are from rougher runs with fewer k-points, on the structure relaxed from parallel spins. With the full k-points, and relaxed only where that promised a gain, the best other state lies 1.5 meV per Fe higher. The list leaves out further states, from +117 up."]}}